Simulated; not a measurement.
{"film": "amorphous InGaZnO₄ of low density (4.75 g/cm³)", "defect": "an oxygen vacancy", "method": "Plane-wave PAW DFT in VASP 6.6.1, with the potentials In_d, Ga_d_GW, Zn, O and H, at 450 eV, in a periodic amorphous cell of about 72 metal atoms, made self-consistent at the one k-point (¼, ¼, ¼). Each run begins with a rough one in PBEsol, which in a charged cell gives a BRMIX warning, as it starts from neutral atoms. Every run is a single point at a structure that r²SCAN relaxed in our DFT code, in a cell that a learned potential had quenched. A defect's structure is a minimum from a search about one site. It needn't be the lowest there, nor its charge the stable one. The cell has one defect for about 100 O, and a uniform background cancels any charge. Its O are matched to the perfect film's by the least movement, which also names any vacant site, and a distance from the defect is from the nearest of that site and its H. r²SCAN and LAK are meta-GGAs, and HSE06 is a screened hybrid. A shift is a core electron's binding energy, as XPS sees it, less its element's mean in the perfect cell. An initial-state shift has no hole, and is that of the depth of r²SCAN's 1s level, for the metals too. A shift with the hole comes from the cost in total energy of taking an electron from one atom's O 1s, In 3d, Ga 2p or Zn 2p shell and out of the cell, while the valence electrons relax, without spin, and the atoms and the other core electrons are held. That cost less the 1s level's depth is set against its mean over eight O, or two atoms of that metal, drawn at random from the perfect cell, and the difference is added to the initial-state shift. A defect's cell is aligned with the perfect one on the levels of the half of the atoms that lie furthest from the defect. The atoms described are any hydroxyl's O, the nearest metal to any H on metal and, where electrons are trapped, the nearby metal or pair of metals whose spheres gain most s electrons in r²SCAN. Beside an H, those must also match the metals that hold the electrons in our DFT code. If that leaves no O or no metal, the most changed one is added, which is that within 4 Å whose 1s level the defect moves most, up or down. In, Ga and Zn count as bonded to O within 2.65, 2.35 and 2.5 Å, and to H within 2.45, 2.2 and 2.25, and H to O within 1.3.", "film's_making": "The film is modelled by 8 cubic, periodic and stoichiometric cells of 168 atoms, with no surface and no hydrogen of their own. A learned potential cooled each from a melt, at 10 K/ps from 1,900 to 700 K, in a swollen box that it then released, which left it less dense, with wider voids. r²SCAN relaxed the cells to zero pressure, though a cube keeps a shear stress of about 1 GPa, and aged them: it put a vacancy (neutral, and +2) or a proton at each O, or a hydride beside each metal atom, relaxed, undid that and relaxed again, and kept any form that was over 0.04 eV lower with no O–O or metal–metal bond. A wider search can still find lower ones. A sputtered or ALD film isn't made so, and its structure may differ.", "known_errors": "An initial-state shift can have the wrong sign beside a defect: in our first 450 or so defects, r²SCAN's hole added 0.4 to 1.0 eV at a hydroxyl, and took 0.3 to 1.0 eV from a metal with trapped electrons, 0.2 ± 0.1 from a hydride's metal and 0.1 ± 0.2 from an O beside a vacancy. Beside a charged defect that was alone, with no free carriers, the shifts would be roughly 0.2 eV higher for each positive charge and lower for each negative one, which can be 100% of them, and that isn't added. The few drawn atoms leave the zero of the shifts with a hole unsure by about 0.04 eV, or 8% of a shift of 0.5 eV. In five defects' cells, a cutoff of 600 eV or four k-points moved r²SCAN's shifts by at most 0.01 eV, or 2% of their mean size. Between gases, such shifts were within about 5% of those of PySCF with all electrons, though each metal had only two or three gases. No larger cell was tried, and no second code has repeated a film.", "lab_check": "Against hydroxyls' measured O 1s shifts in eight crystalline hydroxides and oxyhydroxides, r²SCAN's were 14% (0.16 eV) off on average, mostly too small, which passes our bar of 25%. LAK's and HSE06's were 12% off. In amorphous InGaZnO₄, ZnGa₂O₄ and ZnAl₂O₄, seven separations of O 1s from a metal's line, less the same in that metal's own oxide, were 92% (0.23 eV) off in r²SCAN, which misses that bar, though the sources themselves scatter by 0.1 to 0.3 eV. The shifts of metal–metal bonds in GaSe and InSe had the right sign and were 33% too small, but are too few for a test. No shift at a vacancy or a hydride was checked.", "series": "XPS shifts: oxygen vacancies in amorphous InGaZnO₄ of low density (4.75 g/cm³)", "cell": {"name": "cell 8, site 114", "atoms_with_no_defect": "In24 Ga24 Zn24 O96", "side_Å": 13.98, "film's_density_g/cm³": 4.75}, "charge": "0", "metals_about_the_vacant_site_in_the_perfect_film": "InGa2", "atoms_within_4_Å_of_the_defect_or_described_below,_by_their_numbers_in_this_cell,_xyz_in_Å": "the vacant site: 0.00 0.00 0.00; In 8: 1.48 -0.54 -0.25; Ga 27: 0.00 1.48 0.70; O 96: -0.97 -1.17 1.83; Ga 45: -1.71 -1.74 0.32; O 93: -1.81 1.66 0.46; O 109: 0.25 1.56 2.52; O 110: -0.96 -2.63 -1.07; O 152: 2.01 -1.77 1.45; O 163: 3.01 0.90 -0.15; O 103: 1.79 -2.05 -1.69; O 162: 0.95 3.10 0.19; Ga 46: 0.47 -2.11 2.46; O 80: -3.26 -0.73 0.15; Ga 39: 0.22 -2.62 -2.52; Zn 71: -3.23 0.83 1.63; Zn 58: -0.13 0.25 3.83; Ga 44: 2.72 2.69 0.33", "about_this_form": ["The film doesn't go back once this defect is undone, so its changes include a lasting rearrangement."], "atoms": [{"line": "O 1s of atom 163", "is": "the most changed O within 4 Å", "neighbours_(and_how_many_O_each_metal_has)": "Ga at 1.88 Å (4 O), In at 2.03 Å (5 O), In at 2.11 Å (3 O)", "from_the_defect_Å": 3.15, "in_the_perfect_film": "Ga at 1.90 Å (4 O), In at 2.02 Å (4 O), In at 2.07 Å (5 O)", "moved_from_there_Å": 0.09, "initial-state_shift_in_r²SCAN_eV": -0.37, "of_which_the_change_from_the_perfect_film_eV": -0.81, "shift_with_the_hole_eV": {"r²SCAN": -0.36, "LAK": -0.34, "HSE06": -0.36}}, {"line": "In 3d of atom 8", "is": "a metal with a share of the trapped electrons", "neighbours": "O at 2.11, 2.11 and 2.17 Å; nearest metal Ga at 2.68 Å", "from_the_defect_Å": 1.59, "in_the_perfect_film": "O at 2.02, 2.02, 2.08 and 2.09 Å; nearest metal Ga at 3.28 Å", "moved_from_there_Å": 0.51, "s_electrons_gained_in_r²SCAN": 0.13, "initial-state_shift_in_r²SCAN_eV": 0.01, "of_which_the_change_from_the_perfect_film_eV": -0.42, "shift_with_the_hole_eV": {"r²SCAN": -0.49, "LAK": -0.47, "HSE06": -0.53}}, {"line": "Ga 2p of atom 27", "is": "a metal with a share of the trapped electrons", "neighbours": "O at 1.84, 1.84 and 1.95 Å; nearest metal In at 2.68 Å", "from_the_defect_Å": 1.63, "in_the_perfect_film": "O at 1.81, 1.81, 1.89 and 1.89 Å; nearest metal Ga at 3.05 Å", "moved_from_there_Å": 0.32, "s_electrons_gained_in_r²SCAN": 0.07, "initial-state_shift_in_r²SCAN_eV": -0.26, "of_which_the_change_from_the_perfect_film_eV": -0.19, "shift_with_the_hole_eV": {"r²SCAN": -0.82, "LAK": -0.84, "HSE06": -0.87}}], "other_atoms_within_4_Å": {"columns": "the atom (and its neighbours), its distance from the defect in Å, its initial-state shift in r²SCAN, and the change in that from the perfect film, in eV", "rows": ["O 96 (Ga2, was Ga3) 2.38 -0.13 -0.69", "Ga 45 (4 O) 2.46 0.24 0.01", "O 93 (InGaZn) 2.50 -0.41 -0.17", "O 109 (InGaZn) 2.97 -0.66 -0.36", "O 110 (InGa2) 2.99 -0.02 0.11", "O 152 (InGaZn2) 3.05 0.02 -0.51", "O 103 (In2Ga) 3.20 -0.27 -0.48", "O 162 (Ga2Zn) 3.25 -0.10 -0.52", "Ga 46 (4 O) 3.27 -0.36 -0.35", "O 80 (In2GaZn) 3.35 0.49 0.00", "Ga 39 (4 O) 3.64 -0.27 -0.13", "Zn 71 (5 O) 3.71 -0.11 -0.07", "Zn 58 (4 O) 3.84 -0.99 -0.36", "Ga 44 (4 O) 3.84 -0.13 -0.51"]}, "initial-state_shifts_in_r²SCAN_of_the_cell's_95_O": {"mean_change_from_the_perfect_film_of_the_9_within_4_Å_eV": -0.38, "greatest_eV": {"here": 0.9, "at_the_same_sites_in_the_perfect_film": 0.72}, "number_over_+0.8_eV": {"here": 2, "at_the_same_sites_in_the_perfect_film": 0}}, "mean_seconds_for_one_hole_on_16_vCPUs,_with_the_last_two_starting_from_r²SCAN's_orbitals": {"the start in PBEsol": 307, "r²SCAN": 589, "LAK": 743, "HSE06": 2749}, "run_times": ["r²SCAN ground state, with core levels and field gradients, in VASP, 2 runs (167 to 168 atoms): 868 to 1,258 s each on 16 vCPUs (AMD EPYC).", "single points with a core hole in r²SCAN, then LAK, then HSE06, in VASP, 3 runs (167 atoms): 3,359 to 5,446 s each on 16 vCPUs (AMD EPYC, Intel Xeon).", "LAK ground state, with core levels and field gradients, in VASP (167 atoms): 979 s on 16 vCPUs (AMD EPYC).", "HSE06 ground state, with core levels and field gradients, in VASP (167 atoms): 4,923 s on 16 vCPUs (Intel Xeon)."]}